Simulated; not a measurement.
{"formula": "KGaF4", "space_group": "Pnma", "property": "orbital make-up of the electronic states", "method": {"name": "r²SCAN, with Löwdin's projections of the states", "program": "our DFT code", "known_error": "In our tests on 61 crystals, our DFT code and VASP agreed within 0.05 eV on a centre and 1 point on a share nine times in ten, but another choice of orbitals often changes a share by 10 to 60% of itself, and typically moves a centre by 0.1 eV, or by 0.3 for an early metal's d and 0.7 for a metal's p."}, "notes": ["Our DFT code projects the states on free atoms' orbitals, made orthogonal by Löwdin's method, and our own script averages over energy, so counts and shares are approximate.", "A shell's centre is the mean energy of the middle 80% of its filled states, over all its element's atoms, and its marks are the means around their 10% and 90% points. Its count includes its share of the bonds, so a formally empty shell has one too.", "What a shell has below the lowest energy that is counted, as in the 2s bands of N, O and F, is left out, so its count can be short.", "Energies are from the valence-band top, and states are counted down to −12 eV, or −17 for K 3p and Ga 4s. A shell may have gaps between its marks, so its centre is a mean and needn't be a level. Weight in a distant band can pull a mark far out, and the centre too.", "The shares of the highest filled and the lowest empty state are means over any states that are degenerate with them. Those within 0.3 eV can differ, since a flatter band nearby can outweigh that state.", "The remaining notes are on the crystal's structure and ground state.", "The gap of a halide in r²SCAN is typically 25 to 35% too narrow, by our tests."], "caution": "Some of these results are doubtful; see the notes after them.", "values": {"filled_shells": {"K 3p": {"electrons_per_atom": 6.0, "centre_eV": -8.81, "lower_mark_eV": -8.9, "upper_mark_eV": -8.7}, "Ga 4s": {"electrons_per_atom": 0.4, "centre_eV": -4.94, "lower_mark_eV": -5.8, "upper_mark_eV": -2.9}, "Ga 4p": {"electrons_per_atom": 0.6, "centre_eV": -2.85, "lower_mark_eV": -4.7, "upper_mark_eV": -1.5}, "F 2p": {"electrons_per_atom": 5.7, "centre_eV": -1.25, "lower_mark_eV": -3.7, "upper_mark_eV": -0.3}}, "shares_within_0.3_eV_of_the_valence_band_top_percent": {"F 2p": 99, "the rest": 1}, "shares_within_0.3_eV_of_the_conduction_band_bottom_percent": {"Ga 4s": 37, "F 2p": 10, "Ga 4p": 1, "the rest": 52}, "shares_of_the_highest_filled_state_percent": {"F 2p": 99, "the rest": 1}, "shares_of_the_lowest_empty_state_percent": {"Ga 4s": 36, "F 2p": 8, "the rest": 56}}, "structure": {"cell": {"a": 12.185, "b": 7.47, "c": 7.631}, "sites": [["K", "4c", 0.0133, 0.25, 0.1244], ["K", "4c", 0.0289, 0.25, 0.6259], ["Ga", "8d", 0.248, 0.5009, 0.3751], ["F", "4c", 0.2811, 0.25, 0.3348], ["F", "4c", 0.2867, 0.25, 0.9158], ["F", "8d", 0.1003, 0.0432, 0.3641], ["F", "8d", 0.1046, 0.0462, 0.8865], ["F", "8d", 0.2448, 0.0451, 0.6251]], "relaxed_in": "r²SCAN", "starting_structure": "a measured one from the Crystallography Open Database"}, "ground_state": {"method": "r²SCAN", "program": "our DFT code", "energy_above_hull_meV_per_atom": 0, "magnetic_order": "none"}, "notes_on_the_results": {"notes": ["The highest energy at which K 3p holds most of the states is −8.66 eV, and the next band begins 2.65 eV above that.", "The rest of the states lies in shells that aren't named, such as most elements' outer s, or in no orbital, as between the atoms. At the conduction-band bottom it is so large that the named shells are a poor description. Most metals' empty p shells aren't projected on, so their neighbours' counts and shares take in part of that weight."]}, "run_times": {"this_property": ["Our DFT code, r²SCAN single point with density of states (48 atoms, 48 k-points, 320-point k-mesh for the density of states): 3.0 min on 16 vCPUs (Intel Xeon)."]}}